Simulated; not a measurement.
{"formula": "Ba2YMoO6", "space_group": "I4/mmm", "property": "band gap", "method": {"name": "HSE06, without phonons or spin–orbit coupling", "program": "dft", "known_error": "In our one test on a magnet of a 4d or 5d metal HSE06's gap was about 2 eV wider than the measured one, and in 44 magnetic insulators of 3d metals it missed by 0.7 eV on average."}, "notes": ["Whether the gap is direct is judged in the zone of the magnetic cell, which is 4 times as large as the crystal's primitive cell and folds its bands.", "An atomic sphere holds only a third to three quarters of a 4d or 5d ion's spin.", "The remaining notes are on the crystal's structure and ground state.", "The gap in r²SCAN+U may be too narrow, but a U on Mo or W can also open a gap in a crystal that is really a metal.", "r²SCAN+U can choose the wrong magnetic order, or give one to a crystal that really has none.", "A U can give moments to a compound with one d electron that really has none, as it does the metal SrVO₃, and VO₂, whose ions really pair.", "With a U, an order of the d orbitals can distort a crystal far more than it really does."], "caution": "Some of these results are doubtful; see the notes after them.", "structure": {"cell": {"a": 5.993, "c": 8.303}, "sites": [["Ba", "4d", 0, 0.5, 0.25], ["Y", "2a", 0, 0, 0], ["Mo", "2b", 0, 0, 0.5], ["O", "4e", 0, 0, 0.2701], ["O", "8h", 0.2623, 0.2623, 0]], "relaxed_in": "r²SCAN+U (U = 2.7 eV on Mo)", "starting_structure": "a calculated one from the Materials Cloud three-dimensional crystals database, as copied in the data set Massive Atomic Diversity"}, "values": {"band_gap_eV": 1.19, "gap_type": "indirect", "least_direct_gap_eV": 1.22, "sizes_of_the_largest_moments_within_atomic_spheres_μB": {"Mo": 0.5}}, "ground_state": {"method": "r²SCAN+U", "program": "dft", "energy_above_hull_meV_per_atom": 0, "band_gap_eV": 0.85, "magnetic_order": "antiferromagnetic"}, "notes_on_the_results": {"notes": ["HSE06 can hold up moments and open a false gap in a compound of a 4d or 5d metal that is really a metal, as many ruthenates and molybdates are.", "The remaining notes are on the crystal's structure and ground state.", "The crystal's relaxation began in space group Fm-3m with 10 atoms in the primitive cell, and didn't keep that symmetry.", "Against the structure on which the magnetic orders were first compared, the lowest one's relaxation strains the crystal by up to 1.4% and shifts atoms by up to 0.05 Å."]}, "run_times": {"this_property": ["HSE06 single point with band energies, 2 runs (40 atoms, 12 k-points, bands at 3 k-points, spin-polarised): 7.5 to 9.7 min each on 32 vCPUs.", "PBEsol+U single point, 2 runs (40 atoms, 6 k-points, spin-polarised): 57 to 80 s each on 4 vCPUs (Intel Xeon).", "PBEsol+U search for the lowest filling of the orbitals (40 atoms, 6 k-points, spin-polarised, light settings): 5.9 min on 4 vCPUs (Intel Xeon).", "Together these used 9.7 vCPU-hours."]}}